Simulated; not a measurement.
{"formula": "ZnInPS", "space_group": "R3m", "property": "point defect", "of": {"defect": "Sn on In's site"}, "method": {"name": "r²SCAN supercell at one k-point, searched from several starting structures in PBEsol, corrected for its size, and set against HSE06's band edges", "program": "VASP 6.6.1, with our DFT code for the band edges and the permittivity, and pydefect 0.10.1 for the correction"}, "notes": ["Charges from +1 to −1 were calculated, in a supercell of 48 atoms whose images lie 10.6 Å apart. There, at one mean-value k-point, away from Γ, VASP relaxed eleven defect structures with PBEsol, and then, with r²SCAN, the best at each charge that the defect held. A relaxation stops, often at its first step in the second functional, once it is predicted to gain under 4 meV more in the first or 8 meV in the second, and that gain is counted. One that runs out of steps may have up to 50 meV left. The size correction (after Kumagai and Oba) uses a static permittivity of 10.3 to 11.5 by axis.", "Only the nearest neighbours are listed, so longer bonds may be left out.", "The remaining notes are on the crystal's structure and ground state.", "The gap in r²SCAN is typically 20 to 30% too narrow, by our tests."], "caution": "Some of these results are doubtful; see the notes after them.", "structure": {"cell": {"a": 4.033, "c": 19.538}, "sites": [["Zn", "3a", 0, 0, 0], ["In", "3a", 0, 0, 0.4977], ["P", "3a", 0, 0, 0.1196], ["S", "3a", 0, 0, 0.6279]], "relaxed_in": "r²SCAN", "starting_structure": "a calculated one from the Alexandria database"}, "values": {"host_band_gap_eV": 1.69, "stable_charges": [1, 0], "further_charges_may_be_stable": true, "transition_levels": [{"charges": "+1/0", "above_valence_band_eV": null, "below_conduction_band_eV": null}], "formation_energy_with_fermi_level_at_valence_band_top_eV": {"+1": -0.87, "0": null, "-1": 2.83}, "formation_energy_with_fermi_level_in_mid_gap_eV": -0.02, "growth_for_these_energies": {"favours_the_defect": "most", "chemical_potentials_from_elements_at_0_K_eV": {"Sn": 0.0, "In": -0.65}, "in_equilibrium_with": ["the phases into which the crystal would decompose, in its place", "solid InP from the Materials Project", "solid SnP from our own calculations"]}, "unpaired_electrons": {"+1": 0, "0": 1}}, "ground_state": {"method": "r²SCAN", "program": "our DFT code", "energy_above_hull_meV_per_atom": 67, "magnetic_order": "none"}, "notes_on_the_results": {"notes": ["Aligned by the mean electrostatic potential, HSE06's valence-band top lies 0.27 eV below r²SCAN's, and its conduction-band bottom 0.19 eV above r²SCAN's, whose gap is 1.23 eV with the supercell's settings. Unless it is said below, a deep level stays put while those edges move, so its depth changes by that edge's shift.", "It isn't known whether the defect can turn negative.", "At a charge of +1, it has 3 P at 2.47 Å and 1 S at 2.51 Å, where In had 3 P at 2.49 Å and 1 S at 2.54 Å. At a charge of 0 the defect has the localised electron. 34% of its orbital is on one Sn, with 22% on one S and 21% in all on three P nearby. The Sn's 3 bonds to P, of 2.47 Å, lengthen by 0.07 Å, and its bond to S, of 2.51 Å, lengthens by 0.24 Å.", "At a charge of −1 it or the atoms near it can rearrange, but the best such structure that was found misses being stable by 0.34 eV where it comes nearest: it has 3 P at 2.58 to 2.62 Å and 1 S at 3.00 Å, where In had 3 P at 2.49 Å and 1 S at 2.54 Å, and lies 0.4 Å off the site, and one S atom has moved 0.7 Å away from the defect's site.", "These energies put the crystal 67 meV per atom above its competing phases of other formulas, so it is taken as level with them, which narrows the chemical potentials' range or fixes them.", "These further numbers aren't settled. The distortion that traps the electron costs 0.64 eV, so that its light would peak at 1.03 eV.", "At a charge of 0 the electron is loosely trapped. In our tests such ones came out up to 1.1 eV deeper than in HSE06, so that charge's energy and levels aren't settled.", "These numbers aren't settled, and are only for information. With the Fermi level at the valence-band top, the formation energy came out at 0.80 eV at a charge of 0. A localised carrier's energy is from an orbital of the distorted cell without it, and moves with its band edge from r²SCAN to HSE06. Counted from the valence-band top, the runs put the level (+1/0) at 1.67 eV.", "With the Fermi level less than 0.87 eV above the valence-band top its energy is below zero, so it would form until it had pushed the Fermi level back. No growth is in equilibrium with so unstable a crystal. Its own atoms' chemical potentials are on average 0.07 eV higher than those that are used, and one element's may be many times that, which would shift the formation energies, but not the levels."], "on_the_method": {"known_error": "Twenty donors' levels were 0.15 eV from measured ones on average, but the seven deeper than 0.1 eV were 0.4 off and the worst 1.4; formation energies were 0.5 eV off for Schottky and Frenkel pairs, nearly all in halides, and a like calculation of neutral oxygen vacancies was 0.8 eV off."}}, "run_times": {"this_property": ["Our DFT code, r²SCAN single point (4 atoms, 108 k-points): 3 s on 4 vCPUs (AMD EPYC).", "Our DFT code, HSE06 single point (4 atoms, 196 k-points): 11 s on 16 vCPUs (AMD EPYC).", "Our DFT code, r²SCAN single point with band energies (4 atoms, 196 k-points, bands at 4 k-points): 3 s on 4 vCPUs (AMD EPYC).", "Our DFT code, r²SCAN DFPT Γ-point phonons, permittivity and Born charges with their ground state (4 atoms, 256 k-points, 864-point k-mesh for the density and further k-points of its own for the field's response): 21 s on 16 vCPUs (AMD EPYC).", "pydefect, finite-size charge corrections, 15 runs: 2 to 4 s each on 4 vCPUs (AMD EPYC), summing to 41 s.", "Its runs, timed or not, include those on the perfect crystal, and any on an element, but not those behind its hull of competing phases."]}}